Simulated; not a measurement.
{"material": "amorphous SiO₂/largely crystalline HfO₂ with an oxide layer of 50% Ce and 50% Y", "family": "dipole layers between amorphous silica and largely crystalline hafnia", "design": {"dopant": "Y", "codopant": "Ce", "share": 50}, "added_cations_1e14_per_cm2": {"Ce": 3.63, "Y": 3.63}, "method": "Learned potentials made this structure. NEP89 quenched the two films, and PET-MAD relaxed them, and then, with every mass set to 25 u, melted the middle of the stack at 5000 K, held it at 3200 K for 4.5 ps, cooled it to 1400 K in 9 ps and then to 100 K, and relaxed it. r²SCAN at 500 eV (PAW, Γ point, dipole correction) then relaxed it for up to 12 steps, towards 0.12 eV/Å. Atoms tagged 0 stayed where the potentials put them, and those tagged 2 moved as one body. The undoped stacks' and crystalline oxides' values were calculated beforehand in the DFT code, with the same PAW files. A threshold shift is the vacuum step of a blank, which is the same stack with a layer of HfO₂, less this stack's.", "check_against_measurements": "This method missed its check: for six elements, differences between mean shifts were 0.32 V off, where 0.25 was allowed and predicting no change gives 0.44. That supports a large change's direction, and not its size. The other quantities are unchecked. No measured shift was compared for Ce. Measured with Y alone, in other stacks: −0.14 V for 0.1 nm of its oxide, and −0.22 V for 0.7 nm (Zheng et al., IEEE Transactions on Electron Devices, 2022).", "limits": "There is no silicon channel, gate metal or fixed charge, and the layer was put at the interface by hand. The potentials have no explicit long-range electrostatics. PET-MAD's energies favour large dipoles more than r²SCAN's do, so it probably exaggerates differences between layers. The slab's free faces can set its gap. The melt's height is fixed by an assumed volume for each oxide, which the added thickness mostly repeats.", "note": "This is one small glass. Its step scatters from glass to glass by 0.6 to 1.2 V, depending on the layer, so only the mean of many is a prediction. A state's shares are as the DFT code divides it among the atoms, and another division would give other shares.", "zero_of_the_shifts": "The blank only adds HfO₂ to HfO₂, which should shift nothing, yet its vacuum step lies 0.26 ± 0.05 V from that of the stack with no layer, for an unknown cause. So the zero of these shifts is unsure by about that much, and those from the blank were mostly more negative than the measured ones.", "threshold_shift_of_all_cells_V": {"mean": -0.413, "standard_error": 0.062, "cells": 125, "mean_from_the_stack_with_no_layer": -0.145}, "r2SCAN": {"vacuum_step_hafnia_less_silica_eV": -0.708, "slab_gap_eV": 1.426, "highest_filled_state_shares": {"Si": 0.0, "O": 0.95, "Hf": 0.05, "Y": 0.0, "Ce": 0.0}, "lowest_empty_state_shares": {"Si": 0.0, "O": 0.03, "Hf": 0.0, "Y": 0.0, "Ce": 0.97}, "threshold_shift_V": -0.711, "largest_force_left_eV_per_angstrom": 0.73, "dopants": {"Ce": {"effective_coordination_number": 5.78, "oxygen_bond_angstrom": 2.256, "share_of_its_oxygens_on_Si": 0.4, "share_of_its_oxygens_on_Hf": 0.55}, "Y": {"effective_coordination_number": 5.33, "oxygen_bond_angstrom": 2.256, "share_of_its_oxygens_on_Si": 0.35, "share_of_its_oxygens_on_Hf": 0.75}}, "Si_O_Si_bridges": 41, "oxygens_on_one_Si": 14, "O_O_bonds": 0}, "structure_from_the_learned_potentials": {"cell_angstrom": [10.5, 10.5, 30.0], "elements": "Si O O Si Si Si Si O O Si Si O Si O O O O O O Si O O Si O O O O Si O Si O Si O O O O O O Si O O O Si O Si O Si Si O Si O Si Si O O Si O O O O O O O Si O Si O O O O O O O O O Hf Hf Hf O O O Hf O Hf O Hf O Hf Hf Hf O O O Hf O O Hf Hf O O Hf Hf O O O Hf O O Hf O O Hf O O O O O Hf Hf O O Hf O O Hf O O Hf Hf O O O O O O O O O O O Hf O O O Y O Ce Ce O O O Y O O O O O O Y Y O O Ce O O Ce", "tags": "0001100000110101011101100110010111110111010011111000110111100100101010101212122222122221221121121121212111221112112121221122122221112112112111221111111111111111111111", "positions_angstrom": [[0.76, 0.581, 6.177], [4.452, 4.374, 8.343], [8.65, 3.185, 7.066], [3.436, 0.865, 14.016], [9.579, 5.078, 10.781], [4.683, 7.5, 6.876], [5.706, 1.906, 6.269], [0.191, 9.733, 6.884], [2.17, 0.05, 5.524], [8.631, 1.666, 6.477], [6.852, 6.63, 10.984], [3.861, 6.916, 10.871], [9.533, 9.768, 8.026], [5.672, 7.676, 14.678], [4.379, 6.017, 6.264], [9.682, 3.813, 11.74], [1.183, 1.844, 7.102], [1.744, 0.233, 10.956], [8.311, 5.998, 11.263], [9.856, 2.504, 12.717], [5.341, 3.475, 6.005], [5.758, 10.095, 9.525], [3.578, 2.592, 16.572], [3.704, 10.429, 7.779], [3.813, 7.754, 8.232], [4.224, 9.789, 11.521], [0.271, 6.202, 11.012], [9.352, 4.511, 7.67], [2.787, 3.875, 6.366], [4.194, 5.529, 11.755], [4.206, 8.718, 5.886], [6.454, 8.36, 15.921], [10.146, 10.116, 9.474], [5.093, 2.022, 16.733], [7.522, 10.055, 18.438], [8.607, 2.376, 13.73], [7.197, 1.58, 5.727], [6.381, 8.147, 11.438], [3.174, 4.402, 9.345], [5.823, 5.587, 11.68], [8.646, 0.603, 7.719], [3.636, 4.272, 10.878], [1.56, 3.396, 7.314], [2.054, 3.38, 8.859], [2.996, 7.217, 9.504], [2.422, 2.029, 17.597], [0.91, 7.669, 11.314], [3.257, 0.65, 11.261], [1.734, 8.113, 9.964], [7.62, 7.162, 8.025], [9.89, 1.242, 5.484], [4.726, 0.668, 8.81], [5.892, 9.697, 11.111], [3.401, 1.603, 12.544], [8.622, 8.436, 8.022], [0.147, 10.438, 10.966], [6.878, 6.731, 9.378], [3.9, 1.399, 9.977], [3.377, 4.213, 16.298], [9.582, 4.357, 9.266], [0.354, 4.46, 7.034], [10.404, 8.949, 11.699], [4.675, 0.869, 5.55], [4.265, 4.461, 6.718], [9.906, 1.116, 11.763], [3.661, 10.243, 6.154], [2.402, 5.795, 9.068], [8.454, 5.859, 7.441], [3.554, 5.568, 13.216], [5.608, 1.663, 7.886], [6.772, 0.146, 12.009], [6.298, 7.531, 7.138], [1.626, 6.8, 20.22], [6.558, 1.548, 24.514], [2.735, 7.775, 15.22], [5.12, 1.546, 22.988], [6.45, 1.528, 18.196], [10.375, 5.042, 22.984], [6.232, 10.295, 22.701], [9.003, 5.041, 24.452], [3.706, 6.802, 22.509], [10.37, 1.546, 22.985], [8.123, 1.467, 16.567], [5.117, 8.548, 22.994], [3.704, 10.3, 22.506], [7.705, 10.295, 24.086], [8.964, 3.286, 22.501], [0.823, 5.157, 19.194], [7.708, 6.794, 24.086], [7.708, 3.291, 24.084], [1.875, 7.74, 12.604], [10.395, 6.954, 14.422], [3.746, 8.552, 24.466], [9.091, 3.26, 16.746], [10.232, 4.856, 20.859], [8.958, 6.796, 22.502], [3.716, 0.049, 20.397], [8.775, 10.35, 20.284], [1.306, 8.547, 24.513], [7.86, 3.101, 18.446], [2.455, 6.796, 24.091], [8.81, 3.212, 20.325], [6.241, 3.295, 22.693], [4.822, 0.08, 14.189], [10.214, 1.541, 20.762], [4.019, 3.302, 20.406], [0.991, 3.294, 22.693], [6.564, 5.042, 24.514], [8.786, 9.912, 16.677], [4.597, 5.948, 18.546], [7.492, 8.758, 20.649], [2.457, 3.294, 24.087], [3.075, 2.095, 15.04], [7.087, 6.997, 18.984], [0.984, 6.796, 22.7], [3.113, 7.956, 18.558], [0.982, 10.297, 22.7], [8.529, 6.905, 20.4], [2.453, 10.297, 24.09], [8.998, 8.546, 24.456], [4.856, 5.112, 20.945], [6.072, 8.72, 19.093], [3.748, 1.547, 24.462], [3.713, 3.293, 22.505], [3.612, 6.631, 20.24], [6.233, 6.797, 22.703], [1.311, 5.044, 24.513], [10.369, 8.547, 22.986], [5.124, 5.044, 22.989], [1.96, 10.159, 19.465], [2.536, 1.843, 20.374], [10.048, 8.59, 20.705], [8.954, 10.297, 22.499], [5.043, 0.059, 18.893], [4.936, 1.525, 20.994], [6.558, 8.545, 24.516], [9.752, 6.617, 18.802], [1.353, 6.246, 17.474], [1.306, 1.55, 24.515], [5.365, 3.114, 18.982], [1.087, 1.486, 19.048], [5.464, 8.145, 17.187], [3.752, 5.045, 24.458], [8.998, 1.541, 24.459], [9.697, 6.416, 16.387], [0.78, 2.728, 13.423], [3.897, 8.261, 13.541], [0.522, 8.83, 14.331], [7.748, 4.947, 20.382], [6.814, 9.937, 15.792], [8.035, 4.893, 16.655], [1.86, 4.143, 14.481], [4.65, 8.509, 20.683], [7.981, 7.9, 16.318], [2.625, 4.545, 19.65], [10.026, 0.105, 18.505], [10.36, 3.279, 18.615], [10.49, 8.683, 16.661], [6.585, 4.951, 18.485], [7.244, 0.703, 14.031], [9.259, 10.139, 14.717], [7.622, 1.489, 20.27], [0.928, 8.37, 18.78], [2.322, 10.172, 13.981], [0.102, 4.243, 15.87], [3.519, 6.605, 16.872]]}, "structure_after_r2SCAN": {"cell_angstrom": [10.5, 10.5, 30.0], "elements": "Si O O Si Si Si Si O O Si Si O Si O O O O O O Si O O Si O O O O Si O Si O Si O O O O O O Si O O O Si O Si O Si Si O Si O Si Si O O Si O O O O O O O Si O Si O O O O O O O O O Hf Hf Hf O O O Hf O Hf O Hf O Hf Hf Hf O O O Hf O O Hf Hf O O Hf Hf O O O Hf O O Hf O O Hf O O O O O Hf Hf O O Hf O O Hf O O Hf Hf O O O O O O O O O O O Hf O O O Y O Ce Ce O O O Y O O O O O O Y Y O O Ce O O Ce", "tags": "0001100000110101011101100110010111110111010011111000110111100100101010101212122222122221221121121121212111221112112121221122122221112112112111221111111111111111111111", "positions_angstrom": [[0.76, 0.581, 6.177], [4.452, 4.374, 8.343], [8.65, 3.185, 7.066], [3.326, 0.569, 14.0], [9.556, 5.015, 10.793], [4.683, 7.5, 6.876], [5.706, 1.906, 6.269], [0.191, 9.733, 6.884], [2.17, 0.05, 5.524], [8.631, 1.666, 6.477], [6.878, 6.608, 10.98], [3.906, 6.86, 10.823], [9.533, 9.768, 8.026], [5.801, 7.286, 14.418], [4.379, 6.017, 6.264], [9.522, 3.711, 11.743], [1.183, 1.844, 7.102], [1.723, 0.2, 10.965], [8.338, 6.0, 11.292], [10.015, 2.505, 12.739], [5.341, 3.475, 6.005], [5.786, 10.102, 9.504], [3.76, 2.337, 16.44], [3.704, 10.429, 7.779], [3.813, 7.754, 8.232], [4.22, 9.689, 11.424], [0.283, 6.101, 10.989], [9.352, 4.511, 7.67], [2.787, 3.875, 6.366], [4.238, 5.468, 11.713], [4.206, 8.718, 5.886], [6.641, 7.985, 15.609], [10.111, 10.127, 9.502], [5.289, 1.743, 16.499], [7.715, 9.583, 18.19], [8.988, 2.348, 14.033], [7.197, 1.58, 5.727], [6.389, 8.123, 11.425], [3.179, 4.383, 9.341], [5.861, 5.533, 11.633], [8.646, 0.603, 7.719], [3.647, 4.22, 10.865], [1.56, 3.396, 7.314], [2.054, 3.38, 8.859], [3.008, 7.186, 9.485], [2.763, 1.881, 17.66], [0.917, 7.578, 11.242], [3.258, 0.562, 11.25], [1.726, 8.069, 9.909], [7.62, 7.162, 8.025], [9.89, 1.242, 5.484], [4.726, 0.668, 8.81], [5.895, 9.674, 11.081], [3.477, 1.405, 12.592], [8.622, 8.436, 8.022], [0.14, 10.368, 11.01], [6.905, 6.712, 9.38], [3.884, 1.363, 9.988], [3.597, 3.946, 16.067], [9.582, 4.357, 9.266], [0.354, 4.46, 7.034], [10.407, 8.839, 11.657], [4.675, 0.869, 5.55], [4.265, 4.461, 6.718], [9.893, 1.016, 11.914], [3.661, 10.243, 6.154], [2.406, 5.772, 9.055], [8.454, 5.859, 7.441], [3.651, 5.545, 13.19], [5.608, 1.663, 7.886], [6.75, 0.113, 12.018], [6.298, 7.531, 7.138], [1.819, 6.398, 19.965], [6.767, 1.094, 24.267], [2.889, 7.649, 15.128], [5.328, 1.093, 22.741], [6.613, 1.118, 17.979], [10.584, 4.588, 22.737], [6.441, 9.842, 22.454], [9.211, 4.587, 24.205], [3.915, 6.348, 22.262], [10.579, 1.092, 22.738], [8.23, 0.998, 16.303], [5.326, 8.094, 22.747], [3.913, 9.846, 22.259], [7.914, 9.841, 23.839], [9.173, 2.833, 22.254], [1.034, 4.697, 18.905], [7.917, 6.341, 23.839], [7.917, 2.838, 23.837], [1.922, 7.573, 12.488], [10.935, 6.234, 14.413], [3.955, 8.098, 24.219], [9.118, 2.878, 16.296], [10.44, 4.483, 20.602], [9.167, 6.343, 22.254], [3.928, -0.409, 20.163], [8.975, 9.905, 20.05], [1.515, 8.093, 24.266], [8.095, 2.694, 18.12], [2.664, 6.343, 23.844], [9.042, 2.776, 20.048], [6.45, 2.841, 22.446], [4.608, -0.413, 14.175], [10.404, 1.06, 20.549], [4.178, 2.841, 20.169], [1.2, 2.84, 22.446], [6.772, 4.589, 24.267], [8.958, 9.516, 16.516], [4.834, 5.556, 18.33], [7.704, 8.301, 20.414], [2.666, 2.841, 23.84], [3.022, 1.68, 15.106], [7.372, 6.561, 18.694], [1.193, 6.343, 22.453], [3.395, 7.563, 18.386], [1.191, 9.844, 22.453], [8.772, 6.432, 20.156], [2.662, 9.844, 23.843], [9.207, 8.093, 24.209], [5.071, 4.635, 20.696], [6.285, 8.247, 18.881], [3.957, 1.093, 24.215], [3.922, 2.839, 22.258], [3.802, 6.167, 20.039], [6.442, 6.344, 22.455], [1.52, 4.59, 24.266], [10.578, 8.094, 22.739], [5.333, 4.59, 22.742], [2.211, 9.761, 19.123], [2.694, 1.358, 20.284], [10.264, 8.149, 20.424], [9.163, 9.844, 22.252], [5.268, -0.394, 18.651], [5.134, 1.068, 20.736], [6.767, 8.092, 24.269], [9.988, 6.14, 18.531], [1.657, 5.861, 17.23], [1.514, 1.096, 24.268], [5.599, 2.683, 18.802], [1.293, 1.084, 18.899], [5.723, 7.752, 16.925], [3.96, 4.592, 24.211], [9.207, 1.088, 24.212], [9.775, 5.994, 16.254], [0.986, 2.888, 13.195], [4.031, 8.127, 13.432], [0.716, 8.356, 14.303], [7.966, 4.495, 20.124], [6.982, 9.555, 15.421], [8.072, 4.506, 16.295], [1.845, 4.318, 14.472], [4.886, 8.063, 20.477], [8.18, 7.527, 15.948], [2.825, 4.178, 19.496], [10.215, -0.302, 18.255], [10.604, 2.827, 18.525], [10.62, 8.233, 16.49], [6.774, 4.508, 18.265], [7.727, 0.45, 13.927], [9.531, 9.813, 14.566], [7.834, 1.059, 19.957], [1.177, 7.94, 18.564], [2.129, 9.984, 13.818], [0.243, 3.878, 15.948], [3.8, 6.29, 16.667]]}, "run_times": ["melt and quench of 2 cells with the learned potential PET-MAD, 64 runs (166 atoms): 2,122 to 6,489 s each on 4 vCPUs (AMD EPYC, Intel Xeon).", "r²SCAN relaxation, 128 runs (166 atoms): 437 to 18,633 s each on 16 vCPUs (AMD EPYC, Intel Xeon).", "HSE06 single point, 4 runs (166 atoms): 492 to 839 s each on 16 vCPUs (AMD EPYC)."]}